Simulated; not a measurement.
{"formula": "Hf2Ta2C3", "space_group": "C2/m", "property": "Bader charges", "method": {"name": "r²SCAN, with Bader's analysis of the density", "program": "our DFT code", "known_error": "In our tests on over 100 crystals, our DFT code's and VASP's mean charges of an element differed by 0.01 e in the median, and by about 0.3 e at most, in perchlorates, where our DFT code's match a calculation with all the electrons."}, "notes": ["Sites are numbered by element in the order of the structure's list, and are given only where an element's atoms differ by 0.05 e or more.", "A Bader charge is not an oxidation state: in a salt it's usually smaller, and in an alloy it also counts how the atoms share the space.", "Our own script averages the atoms' charges, and gives any maximum of the density on a bond between two like atoms of a non-metal or metalloid to those atoms.", "Electrons between the atoms, as in an electride, count as an atom's unless the density has a maximum there.", "The values leave out spin–orbit coupling."], "structure": {"cell": {"a": 10.53, "b": 3.179, "c": 5.574, "beta": 98.57}, "sites": [["Hf", "4i", 0.1294, 0, 0.3758], ["Ta", "4i", 0.3728, 0, 0.1031], ["C", "2a", 0, 0, 0], ["C", "4i", 0.251, 0, 0.7554]], "relaxed_in": "r²SCAN", "starting_structure": "a calculated one from the Alexandria database"}, "values": {"mean_charges_e": {"Hf": 1.6, "Ta": 1.55, "C": -2.1}, "charges_of_unlike_sites_e": {"C1": -2.14, "C2": -2.08}, "mean_basin_volumes_Å3": {"Hf": 13.8, "Ta": 13.6, "C": 12.5}}, "ground_state": {"method": "r²SCAN", "program": "our DFT code", "energy_above_hull_meV_per_atom": 63, "magnetic_order": "none"}, "notes_on_the_results": {"notes": ["The remaining notes are on the crystal's structure and ground state.", "Another structure of this formula, one from Alexandria in space group C2/m too but with its atoms arranged differently, lies 24 meV per atom below the crystal."]}, "run_times": {"this_property": ["Our DFT code, r²SCAN single point with Bader charges (7 atoms, 1,024 k-points): 14 s on 16 vCPUs (AMD EPYC)."]}}